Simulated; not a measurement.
{"formula": "Ta4AlC3", "space_group": "P6_3/mmc", "property": "phonon spectrum", "method": {"name": "harmonic phonons by finite displacements in r²SCAN", "program": "The DFT code for the forces and phonopy 4.13 for the interpolation, with our own scripts for the force constants and sums", "known_error": "In our tests on crystals that r²SCAN makes metals without moments, the entropy at 298 K was typically 2% from the measured one and at worst 13% too low (13 crystals), the highest optical frequency at Γ, without any longitudinal shift, typically 4% and at worst 14% (14), and the zone's boundary wasn't tested."}, "notes": ["The force constants are from frozen waves at 8 distinct wavevectors, on a superlattice that is at least 12 Å across. The softest waves were calculated again with more k-points.", "The electrons are smeared by 0.15 eV, which weakens any anomaly that comes from the Fermi surface.", "The sums over the modes are given whether or not the crystal survives to each temperature, and leave out anharmonicity, thermal expansion and the electrons' part.", "The k-points can move a metal's low modes far: in our tests a denser mesh raised one by half in one metal, and made a large imaginary one real in another.", "An instability that the Fermi surface causes between the calculated wavevectors could be missed, as could a weak one to a uniform strain.", "The Debye temperature is that of a Debye spectrum with the same mean frequency, and can lie far from the usual one, which rests on the sound waves.", "The dispersion's lines are in the reciprocal axes of the conventional cell, and run from Γ up to the wave that doubles the primitive cell. A point with * is interpolated, which is least sure for the lowest branches, and can make a real mode imaginary.", "The values leave out spin–orbit coupling."], "caution": "The crystal's structure or ground state is in some doubt; see the notes after the results.", "values": {"has_imaginary_modes": false, "highest_frequency_cm-1": 690, "optical_frequencies_at_gamma_cm-1": [41, 41, 60, 65, 65, 81, 81, 101, 116, 116, 120, 120, 124, 124, 126, 126, 129, 176, 180, 180, 180, 180, 186, 206, 211, 339, 340, 548, 548, 548, 548, 600, 601, 638, 640, 644, 644, 646, 646, 647, 647, 649, 649, 674, 678], "frequencies_at_zone_boundary_cm-1": {"A": [25, 25, 25, 25, 37, 37, 75, 75, 75, 75, 118, 118, 118, 118, 118, 118, 125, 125, 125, 125, 180, 180, 180, 180, 182, 182, 209, 209, 339, 339, 548, 548, 548, 548, 599, 599, 642, 642, 646, 646, 646, 646, 649, 649, 649, 649, 678, 678], "L": [120, 120, 121, 121, 129, 129, 136, 136, 141, 141, 147, 147, 150, 150, 161, 161, 179, 179, 180, 180, 183, 183, 191, 191, 194, 194, 254, 254, 340, 340, 580, 580, 610, 610, 615, 615, 634, 634, 643, 643, 656, 656, 660, 660, 662, 662, 688, 688], "M": [121, 121, 121, 122, 127, 132, 132, 138, 141, 143, 147, 147, 149, 151, 159, 163, 179, 179, 179, 180, 183, 183, 191, 192, 194, 195, 254, 255, 339, 340, 580, 580, 610, 611, 614, 615, 634, 634, 643, 643, 657, 657, 660, 661, 661, 662, 688, 690]}, "dispersion_cm-1": {"(ζ, 0, 0)": {"ζ = 0": [0, 0, 0, 41, 41, 60, 65, 65, 81, 81, 101, 116, 116, 120, 120, 124, 124, 126, 126, 129, 176, 180, 180, 180, 180, 186, 206, 211, 339, 341, 548, 548, 548, 548, 600, 601, 638, 640, 644, 644, 646, 646, 647, 647, 649, 649, 674, 678], "ζ = 1/4": [92, 98, 101, 103, 104, 109, 110, 118, 124, 127, 135, 136, 138, 139, 144, 147, 158, 159, 160, 164, 177, 181, 181, 183, 185, 190, 231, 232, 338, 339, 564, 564, 595, 596, 601, 602, 628, 629, 642, 645, 651, 651, 653, 654, 666, 667, 687, 687], "ζ = 1/2": [121, 121, 121, 122, 127, 132, 132, 138, 141, 143, 147, 147, 149, 151, 159, 163, 179, 179, 179, 180, 183, 183, 191, 192, 194, 195, 254, 255, 339, 340, 580, 580, 610, 611, 614, 615, 634, 634, 643, 643, 657, 657, 660, 661, 661, 662, 688, 690]}, "(ζ, ζ, 0)": {"ζ = 0": [0, 0, 0, 41, 41, 60, 65, 65, 81, 81, 101, 116, 116, 120, 120, 124, 124, 126, 126, 129, 176, 180, 180, 180, 180, 186, 206, 211, 339, 341, 548, 548, 548, 548, 600, 601, 638, 640, 644, 644, 646, 646, 647, 647, 649, 649, 674, 678], "ζ = 1/3*": [116, 117, 129, 129, 133, 133, 151, 156, 158, 158, 162, 162, 166, 170, 170, 170, 174, 174, 178, 178, 183, 184, 186, 186, 226, 226, 233, 234, 338, 338, 601, 603, 607, 607, 609, 609, 614, 614, 619, 619, 663, 663, 663, 667, 667, 668, 678, 681], "ζ = 1/2": [121, 121, 121, 122, 127, 132, 132, 138, 141, 143, 147, 147, 149, 151, 159, 163, 179, 179, 179, 180, 183, 183, 191, 192, 194, 195, 254, 255, 339, 340, 580, 580, 610, 611, 614, 615, 634, 634, 643, 643, 657, 657, 660, 661, 661, 662, 688, 690]}, "(0, 0, ζ)": {"ζ = 0": [0, 0, 0, 41, 41, 60, 65, 65, 81, 81, 101, 116, 116, 120, 120, 124, 124, 126, 126, 129, 176, 180, 180, 180, 180, 186, 206, 211, 339, 341, 548, 548, 548, 548, 600, 601, 638, 640, 644, 644, 646, 646, 647, 647, 649, 649, 674, 678], "ζ = 1/4*": [13, 13, 19, 36, 36, 53, 69, 69, 79, 79, 107, 117, 117, 119, 119, 125, 125, 126, 126, 126, 178, 180, 180, 180, 180, 185, 207, 211, 339, 340, 548, 548, 548, 548, 599, 600, 640, 641, 645, 645, 647, 647, 648, 648, 649, 649, 676, 679], "ζ = 1/2": [25, 25, 25, 25, 37, 37, 75, 75, 75, 75, 118, 118, 118, 118, 118, 118, 125, 125, 125, 125, 180, 180, 180, 180, 182, 182, 209, 209, 339, 339, 548, 548, 548, 548, 599, 599, 642, 642, 646, 646, 646, 646, 649, 649, 649, 649, 678, 678]}}, "density_of_states": {"bin_width_cm-1": 40, "percent_of_modes": [0, 1, 8, 22, 21, 3, 2, 0, 4, 0, 0, 0, 0, 1, 5, 13, 16, 3]}, "mean_frequency_cm-1": 343, "mean_frequency_by_element_cm-1": {"Ta": 154, "Al": 244, "C": 627}, "debye_temperature_of_the_mean_frequency_K": 657, "widest_gap_cm-1": 207, "branch_groups": [{"branches": 28, "range_cm-1": [0, 255], "kinetic_energy_percent": {"Ta": 85, "Al": 15}}, {"branches": 2, "range_cm-1": [337, 341], "kinetic_energy_percent": {"Al": 96}}, {"branches": 18, "range_cm-1": [548, 690], "kinetic_energy_percent": {"C": 99}}], "zero_point_energy_meV_per_atom": 63.7, "vibrational_free_energy_meV_per_atom": {"50 K": 64, "100 K": 62, "200 K": 50, "298 K": 31, "600 K": -63, "1000 K": -244}, "vibrational_entropy_J_per_K_mol_atoms": {"50 K": 1.4, "100 K": 6.2, "200 K": 15.1, "298 K": 22.1, "600 K": 37.1, "1000 K": 49.2}, "isochoric_heat_capacity_J_per_K_mol_atoms": {"50 K": 3.9, "100 K": 10.0, "200 K": 15.8, "298 K": 19.2, "600 K": 23.1, "1000 K": 24.2}, "isochoric_specific_heat_at_298_K_J_per_g_K": 0.195, "mean_on_site_force_constant_N_per_m": {"Ta": 291, "Al": 103, "C": 282}, "rms_displacement_along_one_axis_at_298_K_Å": {"Ta": 0.048, "Al": 0.082, "C": 0.057}, "rms_displacement_along_one_axis_at_0_K_Å": {"Ta": 0.026, "Al": 0.053, "C": 0.049}, "rms_displacement_by_axis_at_298_K_Å": {"Ta": {"c": 0.049, "perpendicular to c": 0.048}, "Al": {"c": 0.058, "perpendicular to c": 0.092}, "C": {"c": 0.058, "perpendicular to c": 0.056}}}, "measured": ["Measured: heat capacity 185 J/(mol K), or 23.1 J/(K·mol of atoms) (β, ceramic, 298 K).", "Measured: heat capacity 185 J/(mol K) (β, ceramic, 298 K).", "Measured: highest zone-centre phonon 685 cm⁻¹ (α, highest Raman-active mode, E1g, Raman spectroscopy)."], "structure": {"cell": {"a": 3.125, "c": 24.168}, "sites": [["Ta", "4e", 0, 0, 0.1574], ["Ta", "4f", "1/3", "2/3", 0.0553], ["Al", "2c", "1/3", "2/3", 0.25], ["C", "2a", 0, 0, 0], ["C", "4f", "1/3", "2/3", 0.6079]], "relaxed_in": "r²SCAN", "starting_structure": "a measured one from the Crystallography Open Database"}, "ground_state": {"method": "r²SCAN", "program": "dft", "energy_above_hull_meV_per_atom": 4, "magnetic_order": "none"}, "notes_on_the_results": {"notes": ["The zone's boundary is listed only where a wave doubles the cell. The softest mode there has 93% of its kinetic energy on Ta, and moves the atoms mostly perpendicular to c.", "The remaining notes are on the crystal's structure and ground state.", "Learned potentials relaxed some other structures of this formula and put them higher, and DFT didn't calculate them, so one may still be lower."]}, "run_times": {"this_property": ["r²SCAN single point, 2 runs (16 atoms): 17 s (288 k-points) and 28 s (512 k-points) on 4 vCPUs (Intel Xeon).", "r²SCAN single point, 64 runs: from 12 s (16 atoms, 288 k-points) to 5.3 min (64 atoms, 72 k-points) on 16 vCPUs, summing to 1.7 h.", "phonopy, phonon spectrum and thermal properties from given force constants (16 atoms): 2 s on 4 vCPUs (Intel Xeon).", "phonopy, phonon density of states from given force constants (16 atoms): 2 s on 4 vCPUs (Intel Xeon).", "phonopy, phonon dispersion from given force constants (16 atoms): 1 s on 4 vCPUs (Intel Xeon).", "Together these used 27 vCPU-hours."]}}